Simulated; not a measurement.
{"formula": "SrYGa3O7", "space_group": "Cmm2", "property": "effective masses", "method": {"name": "r²SCAN without spin–orbit coupling or phonons, as the bare bands' conductivity masses, averaged over each edge's carriers at 300 K", "program": "The DFT code and BoltzTraP2 26.3.1", "known_error": "We have no test on bands as narrow as its holes', whose masses depend strongly on the functional, and whose real carriers often hop as small polarons, while in our tests the electrons' masses of 12 semiconductors were 8% off HSE06's."}, "notes": ["A carrier's mass is the harmonic mean over directions.", "The distance to the next band is the least at one k-point, among the states within 0.1 eV of the edge.", "The remaining notes are on the crystal's structure and ground state.", "The gap in r²SCAN is typically 20 to 30% too narrow, by our tests."], "values": {"electron_mass_mₑ": 0.4, "electron_masses_by_direction_mₑ": {"along b": 0.39, "along c": 0.41, "along a": 0.41}, "electron_density_of_states_mass_mₑ": 0.4, "effective_density_of_conduction_states_at_300_K_per_cm3": 6.3e+18, "conduction_bottom_at": "Γ", "distance_to_the_next_conduction_band_eV": 1.74, "hole_mass_mₑ": 4.3, "hole_masses_by_direction_mₑ": {"along b": 2.4, "along a": 4.8, "along c": 14}, "hole_density_of_states_mass_mₑ": 6.4, "effective_density_of_valence_states_at_300_K_per_cm3": 4.1e+20, "valence_top_at": "Γ", "distance_to_the_next_valence_band_eV": 0.0}, "structure": {"cell": {"a": 11.073, "b": 11.364, "c": 5.239}, "sites": [["Sr", "4e", 0, 0.1617, 0], ["Y", "4d", 0.341, 0, 0.0263], ["Ga", "4c", 0.25, 0.25, 0.4991], ["Ga", "4d", 0.1512, 0, 0.4743], ["Ga", "4e", 0, 0.3602, 0.5438], ["O", "2a", 0, 0, 0.3374], ["O", "2b", 0, 0.5, 0.7273], ["O", "4d", 0.1614, 0, 0.8153], ["O", "4e", 0, 0.3762, 0.2001], ["O", "8f", 0.1265, 0.2899, 0.7108], ["O", "8f", 0.2239, 0.1216, 0.2901]], "relaxed_in": "r²SCAN", "starting_structure": "a calculated one from the Materials Project"}, "ground_state": {"method": "r²SCAN", "program": "dft", "energy_above_hull_meV_per_atom": 30, "magnetic_order": "none"}, "run_times": {"this_property": ["r²SCAN single point with band energies, 6 runs (24 atoms, 24 k-points): from 16 s (bands at 28 k-points) to 50 s (bands at 320 k-points) on 16 vCPUs (AMD EPYC), summing to 3.7 min.", "BoltzTraP2, band interpolation and Boltzmann transport (24 atoms, 7 bands, 388 irreducible k-points): 14 s on 4 vCPUs (AMD EPYC).", "Together these used 61 vCPU-minutes."]}}